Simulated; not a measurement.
{"formula": "K3SmTb2O6", "space_group": "C2/m", "property": "refractive index and optical absorption", "method": {"name": "r²SCAN by independent particles, moved to HSE06's gap, without excitons, local fields, phonons or spin–orbit coupling", "program": "our DFT code", "known_error": "We have no test with 4f electrons held in the core, and in our tests on 54 other crystals with direct gaps over 1.2 eV, it missed the refractive index measured below the gap by 3% on average."}, "notes": ["The 4f electrons of Sm and Tb are held in the core, so every transition from or to them is missing, and the real crystal can absorb light below these onsets.", "Coordinates of k are in the reciprocal axes of the conventional cell.", "The remaining notes are on the crystal's structure and ground state.", "Sm and Tb are calculated as trivalent, with their 4f electrons held in the core, so those moments and levels are left out. Their PAW files are pslibrary's, regenerated with an added f projector that was set by agreement with VASP.", "The gap in r²SCAN is usually too narrow, unless a real 4f level lies inside it."], "structure": {"cell": {"a": 6.07, "b": 10.513, "c": 6.531, "beta": 108.04}, "sites": [["K", "2a", 0, 0, 0], ["K", "4g", 0, 0.3326, 0], ["Sm", "2d", 0, 0.5, 0.5], ["Tb", "4h", 0, 0.1666, 0.5], ["O", "4i", 0.2241, 0, 0.6885], ["O", "8j", 0.2321, 0.3307, 0.6883]], "relaxed_in": "r²SCAN", "starting_structure": "a calculated one from the Alexandria database"}, "values": {"refractive_index_at_long_wavelengths": 1.82, "electronic_permittivity": 3.3, "refractive_index_at_589_nm": 1.85, "refractive_index_at_589_nm_by_polarisation": {"perpendicular to the ab plane": 1.79, "along a": 1.87, "along b": 1.87}, "birefringence_at_long_wavelengths": 0.08, "birefringence_at_589_nm": 0.086, "abbe_number": 40, "onset_of_direct_absorption_at_1_per_μm_eV": 5.55, "onset_above_band_gap_eV": 0.16, "onset_of_direct_absorption_at_10_per_μm_eV": 5.72, "direct_absorption_at_589_nm_per_μm": 0, "efficiency_of_an_ideal_solar_cell_0.5_μm_thick_by_direct_absorption_percent": 0.0}, "ground_state": {"method": "r²SCAN", "program": "our DFT code", "energy_above_hull_meV_per_atom": 2, "magnetic_order_without_4f_moments": "none"}, "notes_on_the_results": {"notes": ["Every transition is moved up by 1.04 eV, which makes the least direct gap 5.51 eV, as in HSE06. The band gap in HSE06 is 5.39 eV, and without phonons nothing is absorbed between the two.", "The transition across r²SCAN's least direct gap, at the zone-boundary point k = (0.5, 0.5, −0.5), is weak: its Kane energy 2|p|²/m is 0.02 eV, as a mean over polarisations. That is summed over the 2 transitions within about 0.03 eV of the lowest. The first transition at that point whose mean Kane energy is 1 eV or more lies 0.08 eV higher.", "The polarisations' onsets lie close together: their spread, from where one reaches 1 per μm to where all do, is 0.02 eV.", "Up to 13 eV, the mean ε₂, smoothed by 0.1 eV, has peaks of 3.0 at 6.9 eV, 3.1 at 8.1 eV and 4.2 at 10.8 eV.", "The onsets share the error of HSE06's gap. In our tests on crystals other than halides to which it gave 4 to 6 eV, HSE06 missed 14 measured band gaps by 0.4 eV on average, nearly always too narrow, and 28 edges of absorption by as much, either way.", "The remaining notes are on the crystal's structure and ground state.", "Sm's empty 4f level may really lie below the conduction band, and narrow the gap. Tb's filled 4f level can really lie above the anions' bands, and narrow the gap greatly."]}, "run_times": {"this_property": ["Our DFT code, HSE06 single point with band energies (12 atoms, 3×3×3 k-mesh, bands at 7 k-points): 2.1 min on 16 vCPUs (Intel Xeon).", "Our DFT code, r²SCAN single point with independent-particle optics (12 atoms, 100 k-points, 104 bands, k·p interpolation between the k-points): 1.9 min on 4 vCPUs (Intel Xeon).", "Our DFT code, r²SCAN single point with independent-particle optics (12 atoms, 100 k-points, 1 k-point for the optics, 38 empty bands): 24 s on 4 vCPUs (Intel Xeon).", "Together these used 42 vCPU-minutes."]}}